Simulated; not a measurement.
{"material": "amorphous Nb₀.₇Pr₀.₃O₁.₆N₀.₄ on GaN", "family": "amorphous insulators on GaN and silicon carbide", "design": {"channel": "GaN", "host": "Nb", "guest": "Pr", "share": 0.3, "nitrogen": 0.2}, "what": "one cell of amorphous Nb₀.₇Pr₀.₃O₁.₆N₀.₄", "formula": "Nb23Pr10N13O53", "method": "Quenched from the melt with the learned potential PET-MAD, which also gave the vibrations, and relaxed with its cell in r²SCAN (our DFT code). The gap with vibrations is from one snapshot, so its difference from the gap at rest is noisy. A gap is at Γ. It passes over one filled level for every 20 anions, and up to as many empty ones that are spread over fewer than ten atoms. The optical permittivity is from r²SCAN in VASP.", "check_against_measurements": {"summary": "Barriers for holes were compared with 18 photoemission values from three groups, mostly of simple oxides on GaN. A change of insulator within one group's values was 0.63 eV off, against 1.03 eV for predicting no change, but among the metal oxides alone it was hardly better than predicting no change. Barriers for electrons failed the same check (1.6 eV off, no better than no change), and oxynitrides, the interface's own dipole and the other properties are unchecked.", "properties": {"barrier for holes": {"bar": "missed, with an error in a change of 0.63 eV, where 0.5 was allowed and predicting no change gives 1.03", "least_change_taken_as_resolved": "0.65 eV"}}, "failed": {"barrier for electrons": "an error in a change of 1.63 eV, against a bar of 0.50 and 1.60 for predicting no change"}}, "known_limit": "Against 12 measured cases on GaN and SiC, ten of this method's conduction edges were within about 0.8 eV, as often high as low. MgO's was about 3 eV too low, and that of an oxide of Al and Ti 1.5 eV too high. So a change in the barrier for electrons between insulators was no better than predicting none. Where our DFT code holds a lanthanide's 4f shell in the core, it uses pslibrary's PAW files with an added f projector. That projector was set by agreement with VASP, so a repeat in VASP isn't wholly independent.", "caveats": ["The learned potential treated Pr as La. DFT has Pr with its 4f shell in the core, so the edges leave out any 4f levels.", "By our own rule, a cell is partly crystallised if its cations' strongest Bragg peak is over half a perfect crystal's. Glassy ones have 0.15 to 0.4 of it, and some lie between.", "The hybrid's gaps of these glasses can miss those of real films by about 2 eV either way. Silica's is 9.9 eV against a measured 8.9 (Afanas'ev and Stesmans, 2000), and MgO's barriers on GaN are 2.3 eV for holes and 0.1 for electrons, against a measured 1.2 and 2.8 (Supardan and colleagues, 2019)."], "quench_ps": 14.1, "partly_crystallised": false, "gap_ev": {"r2scan": 3.073, "hse06": 3.914, "dielectric_dependent_pbe0": 4.247, "dielectric_dependent_pbe0_with_vibrations": 3.75}, "cations": {"Nb": {"anions_around": 5.522, "median_bond_angstrom": 1.973}, "Pr": {"anions_around": 7.5, "median_bond_angstrom": 2.507}}, "largest_force_left_ev_angstrom": 0.84, "structure_from_learned_potential": {"lattice_angstrom": [[11.584, 0.0, 0.0], [0.0, 11.584, 0.0], [0.0, 0.0, 11.584]], "sites_fractional": [["Nb", 0.7114, 0.432, 0.7519], ["O", 0.8717, 0.8686, 0.9251], ["N", 0.349, 0.4737, 0.9486], ["O", 0.2333, 0.7356, 0.2844], ["Nb", 0.4229, 0.5513, 0.3029], ["Nb", 0.453, 0.9403, 0.5811], ["Pr", 0.7663, 0.9959, 0.5616], ["Nb", 0.0095, 0.1982, 0.0729], ["O", 0.8035, 0.8185, 0.6748], ["N", 0.3602, 0.7068, 0.8592], ["O", 0.831, 0.9396, 0.1668], ["Nb", 0.014, 0.148, 0.4891], ["N", 0.5635, 0.4081, 0.8036], ["O", 0.7715, 0.4182, 0.9256], ["N", 0.4514, 0.6984, 0.2234], ["Pr", 0.8317, 0.7154, 0.2592], ["Nb", 0.0426, 0.5494, 0.6921], ["N", 0.576, 0.4817, 0.3174], ["Nb", 0.7255, 0.2539, 0.9369], ["O", 0.3598, 0.543, 0.4512], ["O", 0.1019, 0.4903, 0.8473], ["O", 0.9377, 0.6436, 0.6088], ["O", 0.0438, 0.5513, 0.2198], ["O", 0.7607, 0.3534, 0.3412], ["O", 0.0323, 0.2348, 0.8147], ["Nb", 0.3973, 0.3785, 0.805], ["O", 0.6853, 0.762, 0.1249], ["O", 0.3837, 0.0409, 0.8476], ["Pr", 0.2623, 0.3285, 0.5088], ["Nb", 0.4026, 0.8373, 0.2997], ["Nb", 0.9217, 0.2645, 0.7061], ["O", 0.1501, 0.1742, 0.5928], ["O", 0.1564, 0.6629, 0.7285], ["O", 0.3316, 0.1944, 0.3365], ["Nb", 0.6704, 0.4341, 0.1765], ["Nb", 0.4859, 0.1, 0.3496], ["O", 0.9115, 0.4352, 0.726], ["Nb", 0.4799, 0.0567, 0.9795], ["O", 0.6378, 0.0002, 0.0305], ["N", 0.8253, 0.564, 0.4257], ["Nb", 0.7469, 0.8861, 0.0443], ["N", 0.1048, 0.2468, 0.3796], ["O", 0.5602, 0.213, 0.2729], ["O", 0.4078, 0.0777, 0.5108], ["O", 0.4016, 0.1316, 0.0876], ["Pr", 0.2098, 0.1385, 0.7758], ["Nb", 0.1133, 0.69, 0.1719], ["O", 0.3169, 0.2609, 0.896], ["O", 0.7855, 0.8062, 0.4486], ["N", 0.4951, 0.9601, 0.2576], ["O", 0.9428, 0.3024, 0.5378], ["O", 0.131, 0.863, 0.1242], ["Pr", 0.2917, 0.3131, 0.0861], ["O", 0.8067, 0.5195, 0.1652], ["O", 0.4347, 0.8876, 0.9913], ["Pr", 0.7534, 0.1374, 0.2584], ["Nb", 0.6903, 0.4697, 0.4441], ["O", 0.9269, 0.2412, 0.2024], ["O", 0.0151, 0.77, 0.3123], ["O", 0.3264, 0.4576, 0.2229], ["O", 0.7337, 0.6047, 0.7347], ["N", 0.162, 0.8847, 0.8786], ["O", 0.1689, 0.8017, 0.5158], ["O", 0.2701, 0.9509, 0.3147], ["O", 0.4372, 0.8172, 0.4626], ["O", 0.0742, 0.3382, 0.0347], ["Nb", 0.3241, 0.867, 0.8536], ["O", 0.0271, 0.0435, 0.9948], ["Nb", 0.1874, 0.1182, 0.3018], ["Nb", 0.784, 0.6823, 0.55], ["O", 0.5912, 0.9517, 0.6533], ["Nb", 0.8039, 0.7385, 0.8143], ["N", 0.0752, 0.0162, 0.3945], ["Nb", 0.2481, 0.5789, 0.8815], ["O", 0.6883, 0.395, 0.5892], ["N", 0.3436, 0.8821, 0.6844], ["O", 0.6361, 0.6166, 0.5268], ["Pr", 0.5103, 0.6843, 0.0125], ["O", 0.6252, 0.0592, 0.4266], ["O", 0.8465, 0.1697, 0.9927], ["Pr", 0.9603, 0.4036, 0.3475], ["O", 0.9302, 0.6503, 0.854], ["O", 0.9678, 0.726, 0.0842], ["O", 0.9291, 0.103, 0.6389], ["N", 0.1527, 0.1525, 0.1494], ["O", 0.5783, 0.1819, 0.9199], ["O", 0.6745, 0.7679, 0.9067], ["N", 0.768, 0.2574, 0.7693], ["Nb", 0.134, 0.8596, 0.3782], ["O", 0.1755, 0.6302, 0.0321], ["O", 0.8633, 0.1079, 0.4198], ["Nb", 0.0445, 0.8863, 0.9913], ["O", 0.3486, 0.2785, 0.6788], ["O", 0.3243, 0.5042, 0.7273], ["Pr", 0.3085, 0.6766, 0.6033], ["O", 0.1229, 0.4774, 0.5746], ["O", 0.5705, 0.5038, 0.0798], ["Pr", 0.96, 0.5133, 0.9977], ["O", 0.6936, 0.2892, 0.1078]]}, "structure_after_r2scan": {"lattice_angstrom": [[11.485, -0.886, 0.062], [-0.886, 11.128, 0.225], [0.062, 0.225, 11.737]], "sites_fractional": [["Nb", 0.7075, 0.4071, 0.7592], ["O", 0.8689, 0.8649, 0.9297], ["N", 0.3613, 0.4799, 0.9429], ["O", 0.2517, 0.7413, 0.2732], ["Nb", 0.4363, 0.5355, 0.3269], ["Nb", 0.439, 0.9854, 0.5499], ["Pr", 0.7348, 0.9815, 0.5533], ["Nb", 0.0032, 0.1967, 0.0762], ["O", 0.7671, 0.8193, 0.6785], ["N", 0.3819, 0.7246, 0.8615], ["O", 0.8327, 0.9344, 0.1866], ["Nb", 0.0117, 0.1389, 0.4817], ["N", 0.5482, 0.3846, 0.7876], ["O", 0.7552, 0.4162, 0.9188], ["N", 0.5, 0.6942, 0.266], ["Pr", 0.8319, 0.7292, 0.2689], ["Nb", 0.0311, 0.5898, 0.7163], ["N", 0.5753, 0.4526, 0.3396], ["Nb", 0.7422, 0.2301, 0.9622], ["O", 0.3386, 0.5268, 0.4612], ["O", 0.0907, 0.5144, 0.8611], ["O", 0.9414, 0.6938, 0.632], ["O", 0.0561, 0.5368, 0.1962], ["O", 0.759, 0.3345, 0.3505], ["O", 0.057, 0.2565, 0.7667], ["Nb", 0.3839, 0.3727, 0.8023], ["O", 0.7072, 0.7431, 0.1098], ["O", 0.3849, 0.9903, 0.9021], ["Pr", 0.2035, 0.3688, 0.565], ["Nb", 0.4321, 0.8404, 0.2642], ["Nb", 0.916, 0.2616, 0.7], ["O", 0.1231, 0.1222, 0.59], ["O", 0.1815, 0.7021, 0.7447], ["O", 0.3453, 0.2348, 0.2915], ["Nb", 0.6677, 0.4116, 0.199], ["Nb", 0.4648, 0.1136, 0.3104], ["O", 0.9153, 0.4405, 0.712], ["Nb", 0.4733, 0.0027, 0.0394], ["O", 0.6102, 0.9199, 0.9964], ["N", 0.837, 0.5594, 0.4449], ["Nb", 0.7591, 0.8973, 0.047], ["N", 0.1135, 0.2835, 0.388], ["O", 0.5639, 0.2402, 0.2281], ["O", 0.393, 0.1173, 0.4698], ["O", 0.3934, 0.101, 0.1218], ["Pr", 0.1854, 0.1154, 0.7916], ["Nb", 0.136, 0.6923, 0.1591], ["O", 0.32, 0.2412, 0.9042], ["O", 0.7761, 0.801, 0.4505], ["N", 0.5443, 0.9802, 0.2204], ["O", 0.974, 0.3065, 0.5384], ["O", 0.154, 0.8879, 0.1236], ["Pr", 0.3833, 0.3132, 0.087], ["O", 0.8061, 0.529, 0.191], ["O", 0.4036, 0.839, 0.1], ["Pr", 0.7445, 0.1226, 0.2559], ["Nb", 0.6938, 0.4394, 0.4618], ["O", 0.9398, 0.2243, 0.2181], ["O", 0.0329, 0.7664, 0.2942], ["O", 0.35, 0.4769, 0.2086], ["O", 0.7424, 0.5836, 0.7219], ["N", 0.1447, 0.8934, 0.8717], ["O", 0.1736, 0.8301, 0.481], ["O", 0.3231, 0.9698, 0.3056], ["O", 0.4418, 0.8466, 0.4583], ["O", 0.9536, 0.3097, 0.9813], ["Nb", 0.3016, 0.8558, 0.8185], ["O", 0.0402, 0.0611, 0.9847], ["Nb", 0.1822, 0.1914, 0.2827], ["Nb", 0.7873, 0.6718, 0.5548], ["O", 0.5661, 0.016, 0.639], ["Nb", 0.7955, 0.7314, 0.8125], ["N", 0.0933, 0.0426, 0.3545], ["Nb", 0.2617, 0.5793, 0.8758], ["O", 0.7051, 0.3483, 0.5991], ["N", 0.3264, 0.9117, 0.6649], ["O", 0.6355, 0.5752, 0.535], ["Pr", 0.5086, 0.6657, 0.0326], ["O", 0.5937, 0.0822, 0.4084], ["O", 0.8099, 0.097, 0.0327], ["Pr", 0.9587, 0.4115, 0.3433], ["O", 0.9255, 0.651, 0.8523], ["O", 0.9873, 0.7243, 0.0729], ["O", 0.8948, 0.1028, 0.6303], ["N", 0.1614, 0.2411, 0.1257], ["O", 0.5884, 0.1561, 0.9852], ["O", 0.6646, 0.6993, 0.8969], ["N", 0.7723, 0.2362, 0.7967], ["Nb", 0.1578, 0.8894, 0.3407], ["O", 0.2088, 0.6509, 0.0283], ["O", 0.8612, 0.0807, 0.4136], ["Nb", 0.0514, 0.8907, 0.9988], ["O", 0.315, 0.2689, 0.6853], ["O", 0.3063, 0.5035, 0.726], ["Pr", 0.2887, 0.6976, 0.5704], ["O", 0.1139, 0.5454, 0.5867], ["O", 0.5685, 0.468, 0.0951], ["Pr", 0.9301, 0.5147, 0.0089], ["O", 0.7544, 0.304, 0.1157]]}, "run_times": ["r²SCAN and HSE06 on the channel's crystal in our DFT code (4 atoms): 11 s on 16 vCPUs (Intel Xeon).", "melt, quench and vibrations of the glass with PET-MAD, 6 runs (99 atoms): 1,165 to 1,308 s each on 4 vCPUs (Intel Xeon).", "r²SCAN relaxation of the glass in our DFT code, 6 runs (99 atoms): 450 to 1,407 s each on 16 vCPUs (Intel Xeon).", "levels of the glass in our DFT code, once with HSE06 and twice with dielectric-dependent PBE0, 6 runs (99 atoms): 396 to 777 s each on 16 vCPUs (Intel Xeon).", "melt and quench of the insulator on the channel with PET-MAD, 10 runs (284 atoms): 642 to 2,291 s each on 16 vCPUs (AMD EPYC, Intel Xeon).", "r²SCAN relaxation of the stack in our DFT code, 10 runs (374 atoms): 693 to 1,370 s each on 16 vCPUs (Intel Xeon)."]}